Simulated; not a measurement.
{"formula": "Ba4NiI3", "space_group": "P2/c", "property": "magnetic ground state among collinear orders", "method": {"name": "r²SCAN+rVV10", "program": "dft", "known_error": "On insulators without a U in our tests, it told rightly whether a magnet has a net moment or is an antiferromagnet in 124 of 135, missed measured ordered moments by 0.4 μB on average, and gave an order to 9 of 22 that really have none. Its competing phases and elements may have used any of our builds. Put on one zero, their energies agreed within 0.13 meV per atom in nine of ten, but about one magnetic run in fifty ended in another state."}, "notes": ["The moments are spins alone, and a site's is that within a sphere whose radius is about 0.4 of its atom's shortest bond.", "A label such as Ba2 counts that element's sites, in the structure's order.", "The values with spin–orbit coupling rest on a further run, with no atom moved and the spins started along c. All the others leave it out.", "Without a U, the gap in r²SCAN+rVV10 of a compound with moments on an open d shell can be several times too narrow."], "caution": "Some of these results are doubtful; see the notes after them.", "structure": {"cell": {"a": 8.834, "b": 9.949, "c": 8.206, "beta": 109.18}, "sites": [["Ba", "4g", 0.2006, 0.1027, 0.5009], ["Ba", "4g", 0.2221, 0.3347, 0.9664], ["Ni", "2e", 0, 0.874, 0.25], ["I", "2e", 0, 0.3884, 0.25], ["I", "2f", 0.5, 0.1237, 0.25], ["I", "2f", 0.5, 0.6085, 0.25]], "relaxed_in": "r²SCAN+rVV10", "starting_structure": "a calculated one from the Alexandria database"}, "values": {"magnetic_order": "antiferromagnetic", "kind_of_order_is_decided_in_this_method": true, "net_moment_μB_per_formula_unit": 0.0, "site_moments_μB": {"Ba2": [0.11, -0.11], "Ni": [0.35, -0.35]}, "with_spin_orbit": {"sizes_of_spin_moments_μB": {"Ni": 0.35}}, "without_it_on_the_same_k_points": {"sizes_of_spin_moments_μB": {"Ni": 0.35}}, "list_of_orders": [{"order": "spins opposed in all of the Ni–Ni pairs at 4.75 Å, all at 8.41 Å and all at 8.80 Å", "energy_meV_per_magnetic_atom": -69}, {"order": "spins opposed in all of the Ni–Ni pairs at 4.75 Å, all at 8.41 Å and none at 8.80 Å", "energy_meV_per_magnetic_atom": -68}, {"order": "the ground state's order (spins opposed in all of the Ni–Ni pairs at 4.75 Å, none at 8.41 Å and none at 8.80 Å)", "energy_meV_per_magnetic_atom": -68}, {"order": "spins opposed in all of the Ni–Ni pairs at 4.75 Å, none at 8.41 Å and all at 8.80 Å", "energy_meV_per_magnetic_atom": -64}, {"order": "parallel spins (0.2 μB on Ni)", "energy_meV_per_magnetic_atom": 0}]}, "ground_state": {"method": "r²SCAN+rVV10", "program": "dft", "energy_above_hull_meV_per_atom": 15}, "notes_on_the_results": {"notes": ["By their coarse meshes of k-points, the list's energies can be several meV off.", "Spins are opposed in all of the Ni–Ni pairs at 4.81 Å. The spins form (110) layers 1.6 to 4.8 Å apart, two up and two down.", "This is the lowest state found from ten collinear starts. The list's distances and energies, per Ni, are from rougher runs with fewer k-points, on the structure relaxed from parallel spins. With the two compared states relaxed and with the full k-points, this state lies 96 meV per Ni below parallel spins. The order that is lowest in the list ends 2.7 meV per Ni above this one. The list leaves out further states, from −11.5 up.", "The ground state's band edges weren't searched for again with spin–orbit coupling, so its gap with that may be too wide."]}}